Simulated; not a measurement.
{"formula": "Ca3Pd2Au7", "space_group": "R-3m", "property": "electric field gradients and quadrupole couplings", "method": {"name": "r²SCAN", "program": "our DFT code", "known_error": "These runs use's own PAW data, which differ from the ground state's."}, "notes": ["The gradients are for atoms at rest. Vzz is the tensor's principal value of largest size. A coupling is the size of eQVzz/h, for the isotope's tabulated quadrupole moment Q (Stone, IAEA, INDC(NDS)-0833, 2021). A site's number counts its element's sites in the structure's order.", "Spin–orbit coupling is left out, which can move the gradients at and beside Au. In our tests it moved some heavy elements' by next to nothing, and Bi's in Bi₂Se₃ by over half."], "caution": "Some of these results are doubtful; see the notes after them.", "structure": {"cell": {"a": 5.539, "c": 27.481}, "sites": [["Ca", "3a", 0, 0, 0], ["Ca", "6c", 0, 0, 0.1395], ["Pd", "6c", 0, 0, 0.333], ["Au", "3b", 0, 0, 0.5], ["Au", "18h", 0.165, 0.835, 0.2503]], "relaxed_in": "r²SCAN", "starting_structure": "a calculated one from the Alexandria database"}, "values": {"sites": {"Ca1": {"Vzz_1e21_V_per_m2": 2.99, "asymmetry": 0.0, "isotope": "43Ca", "quadrupole_coupling_size_MHz": 2.95, "highest_NQR_line_MHz": 0.632}, "Ca2": {"Vzz_1e21_V_per_m2": 0.39, "asymmetry": 0.0, "isotope": "43Ca", "quadrupole_coupling_size_MHz": 0.384, "highest_NQR_line_MHz": 0.082}, "Pd": {"Vzz_1e21_V_per_m2": -5.3, "asymmetry": 0.0, "isotope": "105Pd", "quadrupole_coupling_size_MHz": 84.5, "highest_NQR_line_MHz": 25.4}, "Au1": {"Vzz_1e21_V_per_m2": -26.2, "asymmetry": 0.0, "Vzz_axis": "along c", "isotope": "197Au", "quadrupole_coupling_size_MHz": 347, "highest_NQR_line_MHz": 173}, "Au2": {"Vzz_1e21_V_per_m2": -22.7, "asymmetry": 0.75, "Vzz_axis": "at 31° to its shortest bond (to Au)", "isotope": "197Au", "quadrupole_coupling_size_MHz": 301, "highest_NQR_line_MHz": 164}}}, "ground_state": {"method": "r²SCAN", "program": "our DFT code", "energy_above_hull_meV_per_atom": 42, "magnetic_order": "none"}, "notes_on_the_results": {"notes": ["By Löwdin's projections in our DFT code, Au1's d orbitals hold 9.71 electrons, and dxy + dx²−y² − (dxz + dyz)/2 − dz² is +0.02, with z along the axis of Vzz; Au2's d orbitals hold 9.70 electrons, and dxy + dx²−y² − (dxz + dyz)/2 − dz² is +0.03, with z along the axis of Vzz. These counts move charge from anions to cations, so they compare only between sites with like neighbours, and to about 0.03 electron. A positive imbalance makes Vzz more positive, but uneven p orbitals, which aren't counted, often outweigh it.", "The gradient at Pd is what is left of large parts that cancel. In our repeats of gradients over 0.3 × 10²¹ V/m² that passed our other checks, our DFT code's and VASP's sizes differed by over a quarter at 3 of 36 sites of Pd.", "The gradient at Au1 and Au2 is less sure than the known error says. Those of linear gold(I) were 11 to 38% too small, and those of square-planar gold(III) up to 1.9 mm/s off, most of all where the measured one is near zero.", "At Ca1, Ca2 and Pd, a coarser mesh of k-points may change the gradient by up to a quarter, or by 0.04 × 10²¹ V/m² where it is small."]}, "run_times": {"this_property": ["Our DFT code, r²SCAN single point with electric field gradients (12 atoms, 864 k-points): 2.2 min on 4 vCPUs (Intel Xeon).", "Our DFT code, r²SCAN single point with electric field gradients on a coarser k-mesh as a check (12 atoms, 392 k-points): 23 s on 4 vCPUs (Intel Xeon).", "Our DFT code, r²SCAN single point (12 atoms, 392 k-points): 54 s on 4 vCPUs (Intel Xeon).", "Together these used 14 vCPU-minutes."]}}